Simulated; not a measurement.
{"formula": "Ba4Pt", "space_group": "P2/m", "property": "plasma frequency and Fermi velocity", "method": {"name": "r²SCAN+rVV10", "program": "The DFT code and BoltzTraP2 26.3.1", "known_error": "In our tests on 28 metals, its plasma frequencies missed the measured ones by 13% in the median and were mostly too high, most of all in the magnets Fe and FeSn, at 1.7 and 2.6 times the measured."}, "notes": ["BoltzTraP2 interpolated the bands from 1615 irreducible k-points. The sums over the Fermi surface are at 300 K, without spin–orbit coupling. The plasma frequency is Drude's, unscreened. All electrons are taken to have one mean free path λ, which isn't calculated. Correlations that make electrons heavier are left out.", "These are the figures of the magnetic order that is given, and can change much with that order.", "The remaining notes are on the crystal's structure and ground state.", "r²SCAN+rVV10 can give a metal moments that are too large, or that the real one lacks, and can choose the wrong order."], "caution": "The crystal's structure or ground state is in some doubt; see the notes after the results.", "structure": {"cell": {"a": 7.5, "b": 4.677, "c": 7.517, "beta": 96.96}, "sites": [["Ba", "2m", 0.2584, 0, 0.7129], ["Ba", "2n", 0.2209, 0.5, 0.1956], ["Pt", "1a", 0, 0, 0]], "relaxed_in": "r²SCAN+rVV10", "starting_structure": "a calculated one from the Open Quantum Materials Database"}, "values": {"plasma_frequency_eV": 1.91, "rms_fermi_velocity_1e5_m_per_s": 3.89, "resistivity_times_mean_free_path_1e-16_ohm_m2": 55.3, "lowest_plasma_frequency_eV": 1.55, "highest_plasma_frequency_eV": 2.25, "resistivity_times_mean_free_path_along_best_axis_1e-16_ohm_m2": 39.7, "resistivity_times_mean_free_path_along_worst_axis_1e-16_ohm_m2": 81.3, "spin_polarisation_of_current_percent": -3}, "ground_state": {"method": "r²SCAN+rVV10", "program": "dft", "energy_above_hull_meV_per_atom": 0, "magnetic_order": "ferromagnetic", "kind_of_order_is_decided_in_this_method": false}, "notes_on_the_results": {"notes": ["The plasma frequency is 2.25 eV at 8° from a, 1.87 along b and 1.55 at 8° from the normal to the ab plane, with a root mean square of 1.91.", "The resistivity times λ is 39.7 × 10⁻¹⁶ Ω m² at 6° from a, 59.6 along b and 81.3 at 6° from the normal to the ab plane, with a harmonic mean of 55.3.", "The mean plasma frequency is 1.33 eV for the majority spin and 1.37 eV for the minority spin, which add in squares. In these sums the two spins have 0.26 and 0.22 states per eV and atom, with root-mean-square velocities of 3.71 and 4.10 × 10⁵ m/s. With one relaxation time, the current's spin polarisation is 3%, in favour of the minority spin.", "The remaining notes are on the crystal's structure and ground state.", "The magnetic order is undecided, since no order with opposed spins was tried."]}, "run_times": {"this_property": ["r²SCAN+rVV10 single point with band energies, 8 runs (5 atoms, 336 k-points, spin-polarised): from 36 s (bands at 225 k-points) to 57 s (bands at 602 k-points) on 16 vCPUs (AMD EPYC), summing to 6.2 min.", "BoltzTraP2, band interpolation and Boltzmann transport, 4 runs (5 atoms): from 4 s (8 bands, 87 irreducible k-points) to 11 s (9 bands, 1,615 irreducible k-points) on 4 vCPUs (Intel Xeon), summing to 23 s.", "Together these used 1.7 vCPU-hours."]}}